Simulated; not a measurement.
{"formula": "C8H12BrNO3", "space_group": "P1", "property": "electric field gradients and quadrupole couplings", "method": {"name": "r²SCAN+rVV10", "program": "dft", "known_error": "In our tests on 74 crystals, 83 quadrupole couplings of various elements lay typically 10% from the measured ones, and within 25% four times in five, though small ones can be far off."}, "notes": ["The gradients are for atoms at rest. Vzz is the tensor's principal value of largest size. A coupling is the size of eQVzz/h, for the isotope's tabulated quadrupole moment Q (Stone, IAEA, INDC(NDS)-0833, 2021). A site's number counts its element's sites in the structure's order.", "Our tests had no ²H, and no ¹⁴N in a molecule. Where water or a CH₃, NH₃ or NH₄ group turns, a measured coupling is an average, and can be far smaller.", "The remaining notes are on the crystal's structure and ground state.", "In a crystal of molecules, the gap in r²SCAN+rVV10 was typically 35 to 45% narrower than by G₀W₀ in our tests."], "caution": "Some of these results are doubtful; see the notes after them.", "structure": {"cell": {"a": 5.573, "b": 7.359, "c": 12.335, "alpha": 101.53, "beta": 102.06, "gamma": 103.22}, "sites": [["C", "1a", 0, 0, 0], ["C", "1a", -0.0093, 0.4763, 0.6707], ["C", "1a", 0.0681, 0.4826, 0.3929], ["C", "1a", 0.1181, 0.4223, 0.5048], ["C", "1a", 0.1178, 0.104, 0.1235], ["C", "1a", 0.1264, 0.6966, 0.4044], ["C", "1a", 0.1846, 0.4248, 0.7567], ["C", "1a", 0.5233, 0.0228, 0.7862], ["C", "1a", 0.5635, 0.8484, 0.176], ["C", "1a", 0.6246, 0.2937, 0.9662], ["C", "1a", 0.659, 0.1013, 0.9129], ["C", "1a", 0.6874, 0.2689, 0.3936], ["C", "1a", 0.7477, 0.8626, 0.001], ["C", "1a", 0.7838, 0.8441, 0.1237], ["C", "1a", 0.8518, 0.6058, 0.7261], ["C", "1a", 0.8799, 0.2562, 0.4929], ["H", "1a", -0.0122, 0.7415, 0.7798], ["H", "1a", 0.0355, 0.7669, 0.4636], ["H", "1a", 0.0804, 0.7303, 0.3223], ["H", "1a", 0.0885, 0.3412, 0.807], ["H", "1a", 0.1286, 0.9275, 0.9651], ["H", "1a", 0.1641, 0.4159, 0.3341], ["H", "1a", 0.2879, 0.3384, 0.7124], ["H", "1a", 0.286, 0.228, 0.1599], ["H", "1a", 0.2975, 0.3831, 0.5227], ["H", "1a", 0.3208, 0.5566, 0.8151], ["H", "1a", 0.3211, 0.0165, 0.772], ["H", "1a", 0.4218, 0.2832, 0.9538], ["H", "1a", 0.4857, 0.1905, 0.3646], ["H", "1a", 0.4956, 0.9739, 0.1693], ["H", "1a", 0.5387, 0.8778, 0.7543], ["H", "1a", 0.6077, 0.1153, 0.737], ["H", "1a", 0.6105, 0.8374, 0.264], ["H", "1a", 0.7061, 0.4015, 0.9247], ["H", "1a", 0.6942, 0.7224, 0.9385], ["H", "1a", 0.7185, 0.3397, 0.0581], ["H", "1a", 0.7139, 0.6357, 0.6601], ["H", "1a", 0.751, 0.5339, 0.7795], ["H", "1a", 0.8471, 0.7167, 0.1326], ["H", "1a", 0.9167, 0.115, 0.4807], ["O", "1a", 0.0703, 0.0579, 0.2992], ["O", "1a", 0.1097, 0.569, 0.5969], ["O", "1a", 0.5692, 0.9677, 0.9759], ["O", "1a", 0.675, 0.4343, 0.2521], ["O", "1a", 0.8069, 0.3029, 0.5971], ["O", "1a", 0.9266, 0.1161, 0.9275], ["N", "1a", 0.0072, 0.0177, 0.19], ["N", "1a", 0.7854, 0.3907, 0.3405], ["Br", "1a", 0.2759, 0.6212, 0.0914], ["Br", "1a", 0.494, 0.8123, 0.4705]], "relaxed_in": "r²SCAN+rVV10", "starting_structure": "a measured one from the Crystallography Open Database"}, "values": {"sites": {"C1": {"Vzz_1e21_V_per_m2": 3.36, "asymmetry": 0.53}, "C2": {"Vzz_1e21_V_per_m2": 3.81, "asymmetry": 0.97}, "C3": {"Vzz_1e21_V_per_m2": 3.06, "asymmetry": 0.35}, "C4": {"Vzz_1e21_V_per_m2": 3.44, "asymmetry": 0.34}, "C5": {"Vzz_1e21_V_per_m2": -2.11, "asymmetry": 0.34}, "C6": {"Vzz_1e21_V_per_m2": 4.56, "asymmetry": 0.35}, "C7": {"Vzz_1e21_V_per_m2": 0.46, "asymmetry": 0.66}, "C8": {"Vzz_1e21_V_per_m2": 0.64, "asymmetry": 0.27}, "C9": {"Vzz_1e21_V_per_m2": 4.54, "asymmetry": 0.39}, "C10": {"Vzz_1e21_V_per_m2": 0.67, "asymmetry": 0.77}, "C11": {"Vzz_1e21_V_per_m2": 4.17, "asymmetry": 0.98}, "C12": {"Vzz_1e21_V_per_m2": -1.96, "asymmetry": 0.27}, "C13": {"Vzz_1e21_V_per_m2": 3.45, "asymmetry": 0.28}, "C14": {"Vzz_1e21_V_per_m2": 3.19, "asymmetry": 0.39}, "C15": {"Vzz_1e21_V_per_m2": 0.59, "asymmetry": 0.62}, "C16": {"Vzz_1e21_V_per_m2": 3.44, "asymmetry": 0.41}, "H1": {"Vzz_1e21_V_per_m2": 2.83, "asymmetry": 0.03, "isotope": "2H", "quadrupole_coupling_size_MHz": 0.195, "highest_NQR_line_MHz": 0.148}, "H2": {"Vzz_1e21_V_per_m2": 2.81, "asymmetry": 0.05, "isotope": "2H", "quadrupole_coupling_size_MHz": 0.194, "highest_NQR_line_MHz": 0.148}, "H3": {"Vzz_1e21_V_per_m2": 2.83, "asymmetry": 0.04, "isotope": "2H", "quadrupole_coupling_size_MHz": 0.195, "highest_NQR_line_MHz": 0.148}, "H4": {"Vzz_1e21_V_per_m2": 2.75, "asymmetry": 0.03, "isotope": "2H", "quadrupole_coupling_size_MHz": 0.19, "highest_NQR_line_MHz": 0.144}, "H5": {"Vzz_1e21_V_per_m2": 2.59, "asymmetry": 0.06, "isotope": "2H", "quadrupole_coupling_size_MHz": 0.179, "highest_NQR_line_MHz": 0.137}, "H6": {"Vzz_1e21_V_per_m2": 2.65, "asymmetry": 0.04, "isotope": "2H", "quadrupole_coupling_size_MHz": 0.183, "highest_NQR_line_MHz": 0.139}, "H7": {"Vzz_1e21_V_per_m2": 2.79, "asymmetry": 0.04, "isotope": "2H", "quadrupole_coupling_size_MHz": 0.193, "highest_NQR_line_MHz": 0.147}, "H8": {"Vzz_1e21_V_per_m2": 2.57, "asymmetry": 0.08, "isotope": "2H", "quadrupole_coupling_size_MHz": 0.178, "highest_NQR_line_MHz": 0.137}, "H9": {"Vzz_1e21_V_per_m2": 2.62, "asymmetry": 0.05, "isotope": "2H", "quadrupole_coupling_size_MHz": 0.181, "highest_NQR_line_MHz": 0.138}, "H10": {"Vzz_1e21_V_per_m2": 2.83, "asymmetry": 0.03, "isotope": "2H", "quadrupole_coupling_size_MHz": 0.195, "highest_NQR_line_MHz": 0.148}, "H11": {"Vzz_1e21_V_per_m2": 2.8, "asymmetry": 0.02, "isotope": "2H", "quadrupole_coupling_size_MHz": 0.194, "highest_NQR_line_MHz": 0.146}, "H12": {"Vzz_1e21_V_per_m2": 2.78, "asymmetry": 0.02, "isotope": "2H", "quadrupole_coupling_size_MHz": 0.192, "highest_NQR_line_MHz": 0.145}, "H13": {"Vzz_1e21_V_per_m2": 2.64, "asymmetry": 0.08, "isotope": "2H", "quadrupole_coupling_size_MHz": 0.182, "highest_NQR_line_MHz": 0.14}, "H14": {"Vzz_1e21_V_per_m2": 2.77, "asymmetry": 0.05, "isotope": "2H", "quadrupole_coupling_size_MHz": 0.192, "highest_NQR_line_MHz": 0.146}, "H15": {"Vzz_1e21_V_per_m2": 2.82, "asymmetry": 0.03, "isotope": "2H", "quadrupole_coupling_size_MHz": 0.195, "highest_NQR_line_MHz": 0.147}, "H16": {"Vzz_1e21_V_per_m2": 2.74, "asymmetry": 0.03, "isotope": "2H", "quadrupole_coupling_size_MHz": 0.19, "highest_NQR_line_MHz": 0.143}, "H17": {"Vzz_1e21_V_per_m2": 2.72, "asymmetry": 0.03, "isotope": "2H", "quadrupole_coupling_size_MHz": 0.188, "highest_NQR_line_MHz": 0.142}, "H18": {"Vzz_1e21_V_per_m2": 2.85, "asymmetry": 0.03, "isotope": "2H", "quadrupole_coupling_size_MHz": 0.197, "highest_NQR_line_MHz": 0.149}, "H19": {"Vzz_1e21_V_per_m2": 2.7, "asymmetry": 0.06, "isotope": "2H", "quadrupole_coupling_size_MHz": 0.186, "highest_NQR_line_MHz": 0.143}, "H20": {"Vzz_1e21_V_per_m2": 2.7, "asymmetry": 0.04, "isotope": "2H", "quadrupole_coupling_size_MHz": 0.187, "highest_NQR_line_MHz": 0.142}, "H21": {"Vzz_1e21_V_per_m2": 2.77, "asymmetry": 0.03, "isotope": "2H", "quadrupole_coupling_size_MHz": 0.191, "highest_NQR_line_MHz": 0.145}, "H22": {"Vzz_1e21_V_per_m2": 2.86, "asymmetry": 0.03, "isotope": "2H", "quadrupole_coupling_size_MHz": 0.198, "highest_NQR_line_MHz": 0.15}, "H23": {"Vzz_1e21_V_per_m2": 2.61, "asymmetry": 0.04, "isotope": "2H", "quadrupole_coupling_size_MHz": 0.18, "highest_NQR_line_MHz": 0.137}, "H24": {"Vzz_1e21_V_per_m2": 2.7, "asymmetry": 0.03, "isotope": "2H", "quadrupole_coupling_size_MHz": 0.186, "highest_NQR_line_MHz": 0.141}, "O1": {"Vzz_1e21_V_per_m2": 23.8, "asymmetry": 0.57, "isotope": "17O", "quadrupole_coupling_size_MHz": 14.7, "highest_NQR_line_MHz": 4.19}, "O2": {"Vzz_1e21_V_per_m2": -18.8, "asymmetry": 0.91, "isotope": "17O", "quadrupole_coupling_size_MHz": 11.6, "highest_NQR_line_MHz": 3.13}, "O3": {"Vzz_1e21_V_per_m2": -18.9, "asymmetry": 0.94, "isotope": "17O", "quadrupole_coupling_size_MHz": 11.7, "highest_NQR_line_MHz": 3.12}, "O4": {"Vzz_1e21_V_per_m2": 23.7, "asymmetry": 0.55, "isotope": "17O", "quadrupole_coupling_size_MHz": 14.7, "highest_NQR_line_MHz": 4.18}, "O5": {"Vzz_1e21_V_per_m2": -19.5, "asymmetry": 0.89, "isotope": "17O", "quadrupole_coupling_size_MHz": 12.1, "highest_NQR_line_MHz": 3.25}, "O6": {"Vzz_1e21_V_per_m2": -19.2, "asymmetry": 0.93, "isotope": "17O", "quadrupole_coupling_size_MHz": 11.9, "highest_NQR_line_MHz": 3.18}, "N1": {"Vzz_1e21_V_per_m2": 2.98, "asymmetry": 0.16, "isotope": "14N", "quadrupole_coupling_size_MHz": 1.47, "highest_NQR_line_MHz": 1.17}, "N2": {"Vzz_1e21_V_per_m2": 2.92, "asymmetry": 0.14, "isotope": "14N", "quadrupole_coupling_size_MHz": 1.44, "highest_NQR_line_MHz": 1.13}, "Br1": {"Vzz_1e21_V_per_m2": 74.9, "asymmetry": 0.04, "Vzz_axis": "towards a neighbouring C", "isotope": "79Br", "quadrupole_coupling_size_MHz": 559, "highest_NQR_line_MHz": 280}, "Br2": {"Vzz_1e21_V_per_m2": 74.8, "asymmetry": 0.02, "Vzz_axis": "towards a neighbouring C", "isotope": "79Br", "quadrupole_coupling_size_MHz": 558, "highest_NQR_line_MHz": 279}}}, "ground_state": {"method": "r²SCAN+rVV10", "program": "dft", "energy_above_hull_meV_per_atom": 326, "magnetic_order": "none"}, "notes_on_the_results": {"notes": ["By Löwdin's projections, Br1's p orbital along the axis of Vzz holds 1.21 electrons, and the two across it 1.96 each on average; Br2's p orbital along the axis of Vzz holds 1.22 electrons, and the two across it 1.96 each on average. These counts move charge from anions to cations, so they compare only between sites with like neighbours, and to about 0.03 electron. In our tests such counts followed large changes of a gradient, but not always those of about 10%.", "Where the asymmetry is near 1, Vzz's sign and axis say little.", "The remaining notes are on the crystal's structure and ground state.", "Its volume ends 6% smaller than in the measured structure from which it began. The calculation leaves out thermal and zero-point expansion."]}, "run_times": {"this_property": ["r²SCAN+rVV10 single point with electric field gradients (50 atoms, 105 k-points): 50 s on 16 vCPUs (Intel Xeon).", "r²SCAN+rVV10 single point (50 atoms, 105 k-points): 80 s on 16 vCPUs (Intel Xeon).", "Together these used 35 vCPU-minutes."]}}